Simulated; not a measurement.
{"series": "dissociative adsorption, as the site changes (reaction: N₂H₄(g) → N₂H₃* + H*; crystal: GaN; face: (10-10); cover of the other sites: none)", "what_changes": "the site", "about": "These values are gathered from the members' own records, and the series may have further members that aren't given here. A pair of members is compared in the methods that have both. The methods disagree on it if two put it in opposite orders, each by more than any stated margin, and it's otherwise too close to tell if one is within that margin. Signs are counted likewise. A percentage is null where the mean size is within the margin. Agreement between methods doesn't show that they're right.", "quantities": [{"quantity": "the barrier from the lowest earlier minimum on the surface to the saddle, in eV", "methods_and_checks": ["Plane-wave PAW DFT on slabs in the DFT code, with no zero-point terms. A learned potential proposed the structures, r²SCAN+rVV10 converged them, and any other method is a single point on those. This sort of step missed our check against measurements. Against 3 measured activation energies of hydrides' and HCl's sticking on Si(001) and Ge(001), with zero-point terms added and the lowest of our mechanisms for each, r²SCAN+rVV10 was off by 0.33 eV on average (98% of their mean size), and too low in each. On the same structures the error was 0.26 eV (77%) in HSE06-D3(BJ), 0.21 eV (62%) in rev-vdW-DF2, 0.19 eV (57%) in RPBE. An apparent activation energy of sticking is only a rough measure of the saddle's energy from the gas. RPBE has no dispersion term, so can put a state that dispersion binds, as it does a large adsorbed molecule, far too high. The methods' agreement is therefore also counted without it."], "members": [{"member": "at two bonded surface atoms (bare Ga and bare N)", "r²SCAN+rVV10": 0.63, "HSE06-D3(BJ)": 0.63, "rev-vdW-DF2": 0.66, "RPBE": 0.62, "ωB97M-V": 0.7}, {"member": "at two top atoms that face each other across a trough (bare Ga and bare N)", "r²SCAN+rVV10": 0.14, "HSE06-D3(BJ)": 0.16, "rev-vdW-DF2": 0.12, "RPBE": 0.13, "ωB97M-V": 0.23}], "agreement": {"margin": 0.03, "all methods but RPBE": {"on_each_member's_sign": {"agree": 2, "disagree": 0}, "on_each_pair's_order": {"agree": 1, "disagree": 0}}, "all methods": {"on_each_member's_sign": {"agree": 2, "disagree": 0}, "on_each_pair's_order": {"agree": 1, "disagree": 0}}, "HSE06-D3(BJ) against r²SCAN+rVV10": {"on_each_member's_sign": {"agree": 2, "disagree": 0}, "on_each_pair's_order": {"agree": 1, "disagree": 0}, "mean_difference": 0.01, "mean_absolute_difference_as_percent_of_the_mean_size": 2.6, "mean_absolute_difference_in_changes_between_members_as_percent_of_their_mean_size": 4.1}, "rev-vdW-DF2 against r²SCAN+rVV10": {"on_each_member's_sign": {"agree": 2, "disagree": 0}, "on_each_pair's_order": {"agree": 1, "disagree": 0}, "mean_difference": 0.005, "mean_absolute_difference_as_percent_of_the_mean_size": 6.5, "mean_absolute_difference_in_changes_between_members_as_percent_of_their_mean_size": 10.2}, "ωB97M-V against r²SCAN+rVV10": {"on_each_member's_sign": {"agree": 2, "disagree": 0}, "on_each_pair's_order": {"agree": 1, "disagree": 0}, "mean_difference": 0.08, "mean_absolute_difference_as_percent_of_the_mean_size": 20.8, "mean_absolute_difference_in_changes_between_members_as_percent_of_their_mean_size": 4.1}, "RPBE against r²SCAN+rVV10": {"on_each_member's_sign": {"agree": 2, "disagree": 0}, "on_each_pair's_order": {"agree": 1, "disagree": 0}, "mean_difference": -0.01, "mean_absolute_difference_as_percent_of_the_mean_size": 2.6, "mean_absolute_difference_in_changes_between_members_as_percent_of_their_mean_size": 0.0}}}, {"quantity": "the largest rise on the whole way from the reactants to the products, any desorption included, in eV", "methods_and_checks": ["Plane-wave PAW DFT on slabs in the DFT code, with no zero-point terms. A learned potential proposed the structures, r²SCAN+rVV10 converged them, and any other method is a single point on those. This sort of step missed our check against measurements. Against 3 measured activation energies of hydrides' and HCl's sticking on Si(001) and Ge(001), with zero-point terms added and the lowest of our mechanisms for each, r²SCAN+rVV10 was off by 0.33 eV on average (98% of their mean size), and too low in each. On the same structures the error was 0.26 eV (77%) in HSE06-D3(BJ), 0.21 eV (62%) in rev-vdW-DF2, 0.19 eV (57%) in RPBE. An apparent activation energy of sticking is only a rough measure of the saddle's energy from the gas. RPBE has no dispersion term, so can put a state that dispersion binds, as it does a large adsorbed molecule, far too high. The methods' agreement is therefore also counted without it."], "members": [{"member": "at two bonded surface atoms (bare Ga and bare N)", "r²SCAN+rVV10": 0.63, "HSE06-D3(BJ)": 0.63, "rev-vdW-DF2": 0.66, "RPBE": 0.62, "ωB97M-V": 0.7}, {"member": "at two top atoms that face each other across a trough (bare Ga and bare N)", "r²SCAN+rVV10": 0.14, "HSE06-D3(BJ)": 0.16, "rev-vdW-DF2": 0.12, "RPBE": 0.13, "ωB97M-V": 0.23}], "agreement": {"margin": 0.03, "all methods but RPBE": {"on_each_member's_sign": {"agree": 2, "disagree": 0}, "on_each_pair's_order": {"agree": 1, "disagree": 0}}, "all methods": {"on_each_member's_sign": {"agree": 2, "disagree": 0}, "on_each_pair's_order": {"agree": 1, "disagree": 0}}, "HSE06-D3(BJ) against r²SCAN+rVV10": {"on_each_member's_sign": {"agree": 2, "disagree": 0}, "on_each_pair's_order": {"agree": 1, "disagree": 0}, "mean_difference": 0.01, "mean_absolute_difference_as_percent_of_the_mean_size": 2.6, "mean_absolute_difference_in_changes_between_members_as_percent_of_their_mean_size": 4.1}, "rev-vdW-DF2 against r²SCAN+rVV10": {"on_each_member's_sign": {"agree": 2, "disagree": 0}, "on_each_pair's_order": {"agree": 1, "disagree": 0}, "mean_difference": 0.005, "mean_absolute_difference_as_percent_of_the_mean_size": 6.5, "mean_absolute_difference_in_changes_between_members_as_percent_of_their_mean_size": 10.2}, "ωB97M-V against r²SCAN+rVV10": {"on_each_member's_sign": {"agree": 2, "disagree": 0}, "on_each_pair's_order": {"agree": 1, "disagree": 0}, "mean_difference": 0.08, "mean_absolute_difference_as_percent_of_the_mean_size": 20.8, "mean_absolute_difference_in_changes_between_members_as_percent_of_their_mean_size": 4.1}, "RPBE against r²SCAN+rVV10": {"on_each_member's_sign": {"agree": 2, "disagree": 0}, "on_each_pair's_order": {"agree": 1, "disagree": 0}, "mean_difference": -0.01, "mean_absolute_difference_as_percent_of_the_mean_size": 2.6, "mean_absolute_difference_in_changes_between_members_as_percent_of_their_mean_size": 0.0}}}, {"quantity": "the saddle's energy from the gas, in eV", "methods_and_checks": ["Plane-wave PAW DFT on slabs in the DFT code, with no zero-point terms. A learned potential proposed the structures, r²SCAN+rVV10 converged them, and any other method is a single point on those. This sort of step missed our check against measurements. Against 3 measured activation energies of hydrides' and HCl's sticking on Si(001) and Ge(001), with zero-point terms added and the lowest of our mechanisms for each, r²SCAN+rVV10 was off by 0.33 eV on average (98% of their mean size), and too low in each. On the same structures the error was 0.26 eV (77%) in HSE06-D3(BJ), 0.21 eV (62%) in rev-vdW-DF2, 0.19 eV (57%) in RPBE. An apparent activation energy of sticking is only a rough measure of the saddle's energy from the gas. RPBE has no dispersion term, so can put a state that dispersion binds, as it does a large adsorbed molecule, far too high. The methods' agreement is therefore also counted without it."], "members": [{"member": "at two bonded surface atoms (bare Ga and bare N)", "r²SCAN+rVV10": -1.56, "HSE06-D3(BJ)": -1.47, "rev-vdW-DF2": -1.35, "RPBE": -0.61, "ωB97M-V": -1.41}, {"member": "at two top atoms that face each other across a trough (bare Ga and bare N)", "r²SCAN+rVV10": -2.04, "HSE06-D3(BJ)": -1.94, "rev-vdW-DF2": -1.88, "RPBE": -1.09, "ωB97M-V": -1.88}], "agreement": {"margin": 0.03, "all methods but RPBE": {"on_each_member's_sign": {"agree": 2, "disagree": 0}, "on_each_pair's_order": {"agree": 1, "disagree": 0}}, "all methods": {"on_each_member's_sign": {"agree": 2, "disagree": 0}, "on_each_pair's_order": {"agree": 1, "disagree": 0}}, "HSE06-D3(BJ) against r²SCAN+rVV10": {"on_each_member's_sign": {"agree": 2, "disagree": 0}, "on_each_pair's_order": {"agree": 1, "disagree": 0}, "mean_difference": 0.095, "mean_absolute_difference_as_percent_of_the_mean_size": 5.3, "mean_absolute_difference_in_changes_between_members_as_percent_of_their_mean_size": 2.1}, "rev-vdW-DF2 against r²SCAN+rVV10": {"on_each_member's_sign": {"agree": 2, "disagree": 0}, "on_each_pair's_order": {"agree": 1, "disagree": 0}, "mean_difference": 0.185, "mean_absolute_difference_as_percent_of_the_mean_size": 10.3, "mean_absolute_difference_in_changes_between_members_as_percent_of_their_mean_size": 10.4}, "ωB97M-V against r²SCAN+rVV10": {"on_each_member's_sign": {"agree": 2, "disagree": 0}, "on_each_pair's_order": {"agree": 1, "disagree": 0}, "mean_difference": 0.155, "mean_absolute_difference_as_percent_of_the_mean_size": 8.6, "mean_absolute_difference_in_changes_between_members_as_percent_of_their_mean_size": 2.1}, "RPBE against r²SCAN+rVV10": {"on_each_member's_sign": {"agree": 2, "disagree": 0}, "on_each_pair's_order": {"agree": 1, "disagree": 0}, "mean_difference": 0.95, "mean_absolute_difference_as_percent_of_the_mean_size": 52.8, "mean_absolute_difference_in_changes_between_members_as_percent_of_their_mean_size": 0.0}}}, {"quantity": "the adsorption energy, in eV", "methods_and_checks": ["Plane-wave PAW DFT on slabs in the DFT code, with no zero-point terms. A learned potential proposed the structures, r²SCAN+rVV10 converged them, and any other method is a single point on those. This sort of step missed our check against measurements. Against 3 measured activation energies of hydrides' and HCl's sticking on Si(001) and Ge(001), with zero-point terms added and the lowest of our mechanisms for each, r²SCAN+rVV10 was off by 0.33 eV on average (98% of their mean size), and too low in each. On the same structures the error was 0.26 eV (77%) in HSE06-D3(BJ), 0.21 eV (62%) in rev-vdW-DF2, 0.19 eV (57%) in RPBE. An apparent activation energy of sticking is only a rough measure of the saddle's energy from the gas. RPBE has no dispersion term, so can put a state that dispersion binds, as it does a large adsorbed molecule, far too high. The methods' agreement is therefore also counted without it."], "members": [{"member": "at two bonded surface atoms (bare Ga and bare N)", "r²SCAN+rVV10": -2.18, "HSE06-D3(BJ)": -2.11, "rev-vdW-DF2": -2.01, "RPBE": -1.23, "ωB97M-V": -2.11}, {"member": "at two top atoms that face each other across a trough (bare Ga and bare N)", "r²SCAN+rVV10": -2.18, "HSE06-D3(BJ)": -2.11, "rev-vdW-DF2": -2.01, "RPBE": -1.23, "ωB97M-V": -2.11}], "agreement": {"margin": 0.03, "all methods but RPBE": {"on_each_member's_sign": {"agree": 2, "disagree": 0}, "on_each_pair's_order": {"agree": 0, "disagree": 0, "too_close_to_tell": 1}}, "all methods": {"on_each_member's_sign": {"agree": 2, "disagree": 0}, "on_each_pair's_order": {"agree": 0, "disagree": 0, "too_close_to_tell": 1}}, "HSE06-D3(BJ) against r²SCAN+rVV10": {"on_each_member's_sign": {"agree": 2, "disagree": 0}, "on_each_pair's_order": {"agree": 0, "disagree": 0, "too_close_to_tell": 1}, "mean_difference": 0.07, "mean_absolute_difference_as_percent_of_the_mean_size": 3.2, "mean_absolute_difference_in_changes_between_members_as_percent_of_their_mean_size": null}, "rev-vdW-DF2 against r²SCAN+rVV10": {"on_each_member's_sign": {"agree": 2, "disagree": 0}, "on_each_pair's_order": {"agree": 0, "disagree": 0, "too_close_to_tell": 1}, "mean_difference": 0.17, "mean_absolute_difference_as_percent_of_the_mean_size": 7.8, "mean_absolute_difference_in_changes_between_members_as_percent_of_their_mean_size": null}, "ωB97M-V against r²SCAN+rVV10": {"on_each_member's_sign": {"agree": 2, "disagree": 0}, "on_each_pair's_order": {"agree": 0, "disagree": 0, "too_close_to_tell": 1}, "mean_difference": 0.07, "mean_absolute_difference_as_percent_of_the_mean_size": 3.2, "mean_absolute_difference_in_changes_between_members_as_percent_of_their_mean_size": null}, "RPBE against r²SCAN+rVV10": {"on_each_member's_sign": {"agree": 2, "disagree": 0}, "on_each_pair's_order": {"agree": 0, "disagree": 0, "too_close_to_tell": 1}, "mean_difference": 0.95, "mean_absolute_difference_as_percent_of_the_mean_size": 43.6, "mean_absolute_difference_in_changes_between_members_as_percent_of_their_mean_size": null}}}, {"quantity": "the reaction energy, in eV", "methods_and_checks": ["Plane-wave PAW DFT on slabs in the DFT code, with no zero-point terms. A learned potential proposed the structures, r²SCAN+rVV10 converged them, and any other method is a single point on those. This sort of step missed our check against measurements. Against 3 measured activation energies of hydrides' and HCl's sticking on Si(001) and Ge(001), with zero-point terms added and the lowest of our mechanisms for each, r²SCAN+rVV10 was off by 0.33 eV on average (98% of their mean size), and too low in each. On the same structures the error was 0.26 eV (77%) in HSE06-D3(BJ), 0.21 eV (62%) in rev-vdW-DF2, 0.19 eV (57%) in RPBE. An apparent activation energy of sticking is only a rough measure of the saddle's energy from the gas. RPBE has no dispersion term, so can put a state that dispersion binds, as it does a large adsorbed molecule, far too high. The methods' agreement is therefore also counted without it."], "members": [{"member": "at two bonded surface atoms (bare Ga and bare N)", "r²SCAN+rVV10": -3.15, "HSE06-D3(BJ)": -3.13, "rev-vdW-DF2": -2.88, "RPBE": -2.16, "ωB97M-V": -3.18}, {"member": "at two top atoms that face each other across a trough (bare Ga and bare N)", "r²SCAN+rVV10": -2.64, "HSE06-D3(BJ)": -2.59, "rev-vdW-DF2": -2.39, "RPBE": -1.67, "ωB97M-V": -2.66}], "agreement": {"margin": 0.03, "all methods but RPBE": {"on_each_member's_sign": {"agree": 2, "disagree": 0}, "on_each_pair's_order": {"agree": 1, "disagree": 0}}, "all methods": {"on_each_member's_sign": {"agree": 2, "disagree": 0}, "on_each_pair's_order": {"agree": 1, "disagree": 0}}, "HSE06-D3(BJ) against r²SCAN+rVV10": {"on_each_member's_sign": {"agree": 2, "disagree": 0}, "on_each_pair's_order": {"agree": 1, "disagree": 0}, "mean_difference": 0.035, "mean_absolute_difference_as_percent_of_the_mean_size": 1.2, "mean_absolute_difference_in_changes_between_members_as_percent_of_their_mean_size": 5.9}, "rev-vdW-DF2 against r²SCAN+rVV10": {"on_each_member's_sign": {"agree": 2, "disagree": 0}, "on_each_pair's_order": {"agree": 1, "disagree": 0}, "mean_difference": 0.26, "mean_absolute_difference_as_percent_of_the_mean_size": 9.0, "mean_absolute_difference_in_changes_between_members_as_percent_of_their_mean_size": 3.9}, "ωB97M-V against r²SCAN+rVV10": {"on_each_member's_sign": {"agree": 2, "disagree": 0}, "on_each_pair's_order": {"agree": 1, "disagree": 0}, "mean_difference": -0.025, "mean_absolute_difference_as_percent_of_the_mean_size": 0.9, "mean_absolute_difference_in_changes_between_members_as_percent_of_their_mean_size": 2.0}, "RPBE against r²SCAN+rVV10": {"on_each_member's_sign": {"agree": 2, "disagree": 0}, "on_each_pair's_order": {"agree": 1, "disagree": 0}, "mean_difference": 0.98, "mean_absolute_difference_as_percent_of_the_mean_size": 33.9, "mean_absolute_difference_in_changes_between_members_as_percent_of_their_mean_size": 3.9}}}]}